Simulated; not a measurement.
{"formula": "KBaVF6", "space_group": "P3m1", "property": "effective masses", "method": {"name": "r²SCAN+U without spin–orbit coupling or phonons, as the bare bands' conductivity masses, averaged over each edge's carriers at 300 K", "program": "The DFT code and BoltzTraP2 26.3.1"}, "notes": ["A carrier's mass is the harmonic mean over directions.", "The distance to the next band is the least at one k-point, among the states within 0.1 eV of the edge.", "A density-of-states mass is that of one band with both spins which would hold as many carriers.", "The moments are held in their order, which a real crystal may have lost at 300 K. Another order, even of nearly the same energy, can halve or double a heavy mass.", "Values are capped at 50 mₑ. A heavier mass is only rough, and the interpolation's noise can make it far too light.", "These masses can depend strongly on the U, and with the same U two codes differed by a quarter in one of our tests. Real carriers in such a crystal may hop as small polarons, which are left out.", "The remaining notes are on the crystal's structure and ground state.", "In our tests on five chlorides and bromides, the gap in r²SCAN with a U was up to 1.5 eV too narrow. We have tested no fluoride, whose gap may be several eV too narrow.", "r²SCAN+U can choose the wrong magnetic order, or give one to a crystal that really has none."], "caution": "Some of these results are doubtful; see the notes after them.", "structure": {"cell": {"a": 5.725, "c": 4.534}, "sites": [["K", "1a", 0, 0, 0], ["Ba", "1b", "1/3", "2/3", 0.4419], ["V", "1c", "2/3", "1/3", 0.7357], ["F", "3d", 0.4985, 0.5015, 0.9564], ["F", "3d", 0.8291, 0.1709, 0.4962]], "relaxed_in": "r²SCAN+U (U = 1 eV on V)", "starting_structure": "a calculated one from the Alexandria database"}, "values": {"electron_mass_mₑ": 39, "electron_masses_by_direction_mₑ": {"in the ab plane": "over 50", "along c": 20}, "electron_density_of_states_mass_mₑ": 15, "effective_density_of_conduction_states_at_300_K_per_cm3": 1.4e+21, "conduction_bottom_at": "Γ", "distance_to_the_next_conduction_band_of_its_spin_eV": 2.17, "distance_to_the_conduction_bottom_of_the_other_spin_eV": 1.18, "hole_mass_mₑ": 18, "hole_masses_by_direction_mₑ": {"in the ab plane": 13, "along c": "over 50"}, "hole_density_of_states_mass_mₑ": 15, "effective_density_of_valence_states_at_300_K_per_cm3": 1.4e+21, "valence_top_at": "M", "distance_to_the_next_valence_band_of_its_spin_eV": 0.02, "distance_to_the_valence_top_of_the_other_spin_eV": "over 3"}, "ground_state": {"method": "r²SCAN+U", "program": "dft", "energy_above_hull_meV_per_atom": 0, "magnetic_order": "ferromagnetic", "kind_of_order_is_decided_in_this_method": false}, "notes_on_the_results": {"notes": ["Electrons, whose edge lies at Γ: 74 mₑ in the ab plane and 20.3 along c, with a harmonic mean of 39.2. Their density-of-states mass, that of one band with both spins which would hold as many carriers as all their valleys do, is 14.9 mₑ. At the edge's own wavevector, the next band of its spin lies 2.52 eV higher. Among the states within 0.1 eV of the edge, that vertical distance falls to about 2.17 eV. The other spin's edge lies about 1.18 eV higher.", "Holes, whose edge lies at M: 13.3 mₑ in the ab plane and 62 along c, with a harmonic mean of 18.1. Their density-of-states mass, that of one band with both spins which would hold as many carriers as all their valleys do, is 14.6 mₑ. At the edge's own wavevector, the next band of its spin lies 0.13 eV lower. Among the states within 0.1 eV of the edge, that vertical distance falls to about 0.02 eV. The other spin's edge lies about 3.40 eV lower.", "The gap of these bands, 1.85 eV, is well under HSE06's, 3.64, but HSE06 can overstate the gaps of such compounds, so either may be the nearer.", "The remaining notes are on the crystal's structure and ground state.", "The magnetic order is undecided, since the lowest states are too close to rank with confidence."], "on_the_method": {"known_error": "We have no test on magnets or on bands as narrow as its electrons' and holes', whose masses depend strongly on the functional and the U, and whose real carriers often hop as small polarons."}}, "run_times": {"this_property": ["r²SCAN+U single point with band energies, 4 runs (9 atoms, 384 k-points, spin-polarised): from 13 s (bands at 56 k-points) to 33 s (bands at 320 k-points) on 16 vCPUs, summing to 89 s.", "BoltzTraP2, band interpolation and Boltzmann transport (9 atoms, 3 bands, 74 irreducible k-points): 4 s on 4 vCPUs (Intel Xeon).", "Together these used 24 vCPU-minutes."]}}